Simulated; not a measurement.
{"formula": "ZnSO4·H2O", "space_group": "C2/c", "property": "surface energy and band edges", "of": {"face": "(1 1 -1)", "termination": "O, with SOH at 1.34 Å beneath it as cut"}, "method": {"name": "r²SCAN on a slab, with HSE06 for the band edges that are marked so", "program": "dft", "known_error": "In our tests on ten faces, ionisation energies were on average 0.4 eV off in HSE06 and 0.8 in r²SCAN, and up to 1.1 and 1.7 too low (MgO), and seven faces' affinities 0.3 and 0.4 eV off on average, and up to 0.9 and 1.2; the surface energy is untested."}, "notes": ["The band edges are the crystal's own, and leave out the face's states in the gap.", "The cut isn't flat, but goes round some atoms.", "The slab is bare and stoichiometric. A learned potential (PET-OMat) chose its cut and starting positions, from which r²SCAN relaxed it, with its middle held. A reconstruction may have been missed.", "The remaining notes are on the crystal's structure and ground state.", "The gap in r²SCAN is typically 20 to 30% too narrow, by our tests."], "values": {"surface_energy_J_per_m2": 0.57, "ionisation_energy_eV": 8.87, "electron_affinity_eV": 3.62, "ionisation_energy_hse06_eV": 9.85, "electron_affinity_hse06_eV": 3.22, "gap_at_face_eV": 4.39, "filled_surface_states_above_valence_top_eV": 0.73, "empty_surface_states_below_conduction_bottom_eV": 0.13, "tensile_surface_stress_averaged_over_directions_N_per_m": 0.5, "outer_atoms_move_out_from_slab_middle_A": {"O": -0.13}}, "structure": {"cell": {"a": 6.822, "b": 7.713, "c": 7.497, "beta": 116.1}, "sites": [["Zn", "4c", 0.25, 0.25, 0], ["H", "8f", 0.0878, 0.0415, 0.7056], ["S", "4e", 0, 0.4103, 0.25], ["O", "4e", 0, 0.8837, 0.25], ["O", "8f", 0.0179, 0.3016, 0.0968], ["O", "8f", 0.1975, 0.4771, 0.8408]], "relaxed_in": "r²SCAN", "starting_structure": "a measured one from the Crystallography Open Database", "slab": {"atoms": 90, "thickness_A": 23.8, "surface_cell": {"a": 5.15, "b": 7.6, "gamma": 72.1}}}, "ground_state": {"method": "r²SCAN", "program": "dft", "energy_above_hull_meV_per_atom": 0, "magnetic_order": "none"}, "notes_on_the_results": {"notes": ["The cut breaks 5.4 Zn–O (2.05 Å) bonds per nm², besides 5.4 H···O (1.72 Å) hydrogen bonds, for the two new faces together."]}, "run_times": {"this_property": ["The learned potential PET-OMat, first guess at the structure, which DFT may not use (18 atoms): 9 s on 4 vCPUs (Intel Xeon).", "The learned potential PET-OMat, screening and relaxations of candidate slabs, 3 runs (at most 128 atoms): from 2.7 min (1 face) to 13 min (12 faces) on 16 vCPUs (AMD EPYC), summing to 19 min.", "r²SCAN relaxation in a fixed cell, 8 runs (cell with vacuum): from 16 s (54 atoms, 9 k-points, 5 steps) to 72 s (90 atoms, 6 k-points, 12 steps) on 16 vCPUs (AMD EPYC), summing to 5.7 min.", "r²SCAN single point, 10 runs (cell with vacuum): from 13 s (54 atoms, 6 k-points) to 33 s (126 atoms, 6 k-points) on 16 vCPUs (AMD EPYC), summing to 3.3 min.", "r²SCAN single point, 5 runs: from 11 s (18 atoms, 63 k-points) to 37 s (54 atoms, 4 k-points, cell with vacuum) on 4 vCPUs (AMD EPYC), summing to 99 s.", "r²SCAN single point with band energies, 4 runs (cell with vacuum): from 44 s (90 atoms, 9 k-points, bands at 20 k-points) to 71 s (126 atoms, 6 k-points, bands at 17 k-points) on 16 vCPUs (AMD EPYC), summing to 4.0 min.", "r²SCAN single point with band energies, 2 runs (18 atoms, bands at 1 k-point): 7 s (30 k-points) and 7 s (45 k-points) on 4 vCPUs (AMD EPYC).", "HSE06 single point with band energies (18 atoms, 30 k-points, bands at 1 k-point): 8 s on 16 vCPUs (AMD EPYC).", "HSE06 single point, 4 runs (cell with vacuum): from 32 s (54 atoms, 4 k-points) to 80 s (90 atoms, 4 k-points) on 16 vCPUs (AMD EPYC), summing to 3.4 min.", "Together these used 9.7 vCPU-hours.", "These runs were for 4 cuts of its faces together."]}}